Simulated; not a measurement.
{"formula": "CaGa4O7", "space_group": "Pmn2_1", "property": "Bader charges", "method": {"name": "r²SCAN, with Bader's analysis of the density", "program": "our DFT code", "known_error": "In our tests on over 100 crystals, our DFT code's and VASP's mean charges of an element differed by 0.01 e in the median, and by about 0.3 e at most, in perchlorates, where our DFT code's match a calculation with all the electrons."}, "notes": ["A Bader charge is not an oxidation state: in a salt it's usually smaller, and in an alloy it also counts how the atoms share the space.", "Our own script averages the atoms' charges, and gives any maximum of the density on a bond between two like atoms of a non-metal or metalloid to those atoms.", "The remaining notes are on the crystal's structure and ground state.", "The gap in r²SCAN is typically 20 to 30% too narrow, by our tests."], "caution": "The crystal's structure or ground state is in some doubt; see the notes after the results.", "structure": {"cell": {"a": 13.138, "b": 5.233, "c": 4.945}, "sites": [["Ca", "2a", 0, 0.057, 0], ["Ga", "4b", 0.1176, 0.6608, 0.462], ["Ga", "4b", 0.2483, 0.1752, 0.4467], ["O", "2a", 0, 0.802, 0.3426], ["O", "4b", 0.124, 0.7597, 0.8193], ["O", "4b", 0.129, 0.3279, 0.3617], ["O", "4b", 0.23, 0.8387, 0.3195]], "relaxed_in": "r²SCAN", "starting_structure": "a calculated one from the Alexandria database"}, "values": {"mean_charges_e": {"Ca": 1.68, "Ga": 1.92, "O": -1.34}, "mean_basin_volumes_Å3": {"Ca": 15.9, "Ga": 8.9, "O": 16.8}}, "ground_state": {"method": "r²SCAN", "program": "our DFT code", "energy_above_hull_meV_per_atom": 109, "magnetic_order": "none"}, "notes_on_the_results": {"notes": ["The remaining notes are on the crystal's structure and ground state.", "The crystal lies 109 meV per atom above another structure of this formula, a measured one (COD 2002230) in space group C2/c."]}, "run_times": {"this_property": ["Our DFT code, r²SCAN single point with Bader charges (24 atoms, 120 k-points): 18 s on 16 vCPUs (AMD EPYC)."]}}